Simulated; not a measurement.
{"formula": "RhVO4", "space_group": "Cmcm", "property": "spin–orbit splittings at the band edges", "method": {"name": "r²SCAN with spin–orbit coupling", "program": "dft", "known_error": "In our tests on 11 semiconductors with no atom heavier than tellurium, r²SCAN's split-off energies were typically 5% under the measured ones (in Carrier and Wei, arXiv:cond-mat/0403409), while its gaps are usually too narrow, and its spin splittings have had only one test against measurement (Sakano et al., arXiv:1205.3005)."}, "notes": ["The bands, and so the gap, were made self-consistent with spin–orbit coupling, with no atom moved.", "The crystal has an inversion, which with time reversal keeps every level twofold, so no band's spins are split.", "Coordinates of k are in the reciprocal axes of the conventional cell."], "caution": "The crystal's structure or ground state is in some doubt; see the notes after the results.", "structure": {"cell": {"a": 5.555, "b": 8.363, "c": 6.203}, "sites": [["Rh", "4a", 0, 0, 0], ["V", "4c", 0, 0.3536, 0.25], ["O", "8f", 0, 0.2356, 0.0357], ["O", "8g", 0.2344, 0.9778, 0.25]], "relaxed_in": "r²SCAN", "starting_structure": "a calculated one from the Open Quantum Materials Database"}, "values": {"r²SCAN_gap_without_the_coupling_eV": 0.77, "r²SCAN_gap_with_the_coupling_eV": 0.77, "valence_top_at": "zone-boundary point k = (0.5, 0.5, 0)", "conduction_bottom_at": "Γ", "valence_spin_splitting_meV": 0, "valence_spin_splitting_coefficient_α_eV_Å": 0, "conduction_spin_splitting_meV": 0, "conduction_spin_splitting_coefficient_α_eV_Å": 0}, "ground_state": {"method": "r²SCAN", "program": "dft", "energy_above_hull_meV_per_atom": 0, "magnetic_order": "none"}, "notes_on_the_results": {"notes": ["Without the coupling, neither edge is a threefold level that lies clear of the other bands, so no split-off energy is given.", "The remaining notes are on the crystal's structure and ground state.", "In our tests on compounds of Rh, Ir, Pd, Pt or Au with oxygen or a halogen, so narrow a gap in r²SCAN was typically 45 to 65% narrower than HSE06's, which may itself be too wide."]}, "run_times": {"this_property": ["r²SCAN+SOC single point with band energies (12 atoms, 128 k-points, with a search for the band edges over many further k-points): 13 s on 16 vCPUs (AMD EPYC)."]}}